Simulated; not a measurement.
{"formula": "CaMgSe2", "space_group": "P4/mmm", "property": "relaxed structure and formation energy", "method": {"name": "r²SCAN", "program": "dft", "known_error": "On compounds other than oxides and halides in our tests, it missed measured formation enthalpies by 0.06 eV per atom and volumes by 1.6% on average. Its competing phases and elements may have used any of our builds. Put on one zero, their energies agreed within 0.13 meV per atom in nine of ten, but about one magnetic run in fifty ended in another state."}, "notes": ["A learned potential took the relaxation's first steps, and DFT finished it. No distortion of lower symmetry was looked for, except any that an order of spins or orbitals brings, so the crystal may be unstable against one.", "The hull is built from a list of measured and predicted phases of these elements, in the same method. Most of those were relaxed by a learned potential and then loosely by DFT, which in a few left the potential's cell as it was.", "A label such as Se1 counts that element's sites, in the structure's order.", "The formation energy is relative to fcc Ca, hcp Mg and trigonal Se.", "Our list of phases has no other structure of this formula, so none was compared.", "The gap in r²SCAN is typically 20 to 30% too narrow, by our tests."], "values": {"formation_energy_eV_per_atom": -1.828, "energy_above_hull_meV_per_atom": 71, "cohesive_energy_eV_per_atom": 4.04, "band_gap_eV": 1.97, "gap_is_direct": false, "least_direct_gap_eV": 2.15, "density_g_per_cm3": 3.92, "volume_Å3_per_atom": 23.54, "magnetic_order": "none", "dimensions_of_bonding": 3, "is_polar": false, "nearest_neighbours_Å": {"Ca–Se": 2.87, "Mg–Se": 2.87}, "neighbours": {"Ca": "6 Se at 2.87 Å [CaSe₆ octahedron]", "Mg": "6 Se at 2.87 Å [MgSe₆ octahedron]", "Se1": "4 Mg at 2.87 Å and 2 Ca at 2.87 Å", "Se2": "4 Ca at 2.87 Å and 2 Mg at 2.87 Å"}, "lowest_mixture_of_other_formulas": [{"formula": "CaSe", "space_group": "Fm-3m", "share_of_atoms": 0.5, "formation_energy_eV_per_atom": -2.324, "structure_is_from": "the Materials Project"}, {"formula": "MgSe", "space_group": "P6_3mc", "share_of_atoms": 0.5, "formation_energy_eV_per_atom": -1.473, "structure_is_from": "the Materials Project"}], "energy_above_that_mixture_meV_per_atom": 71}, "structure": {"cell": {"a": 4.052, "c": 5.735}, "sites": [["Ca", "1a", 0, 0, 0], ["Mg", "1d", 0.5, 0.5, 0.5], ["Se", "1b", 0, 0, 0.5], ["Se", "1c", 0.5, 0.5, 0]], "relaxed_in": "r²SCAN", "before_relaxation": {"source": "a calculated one from the Alexandria database", "space_group": "P4/mmm", "cell": {"a": 4.075, "c": 5.77}, "sites": [["Ca", "1a", 0, 0, 0], ["Mg", "1d", 0.5, 0.5, 0.5], ["Se", "1b", 0, 0, 0.5], ["Se", "1c", 0.5, 0.5, 0]]}}, "notes_on_the_results": {"notes": ["Through its 6 Se, Ca shares edges with 4 Ca and 8 Mg, and corners with 6 Ca (Ca–Se–Ca 180°). Through its 6 Se, Mg shares edges with 8 Ca and 4 Mg, and corners with 6 Mg (Mg–Se–Mg 180°).", "The MgSe in the mixture lies 11 meV per atom below a measured form, which is in space group Fm-3m (COD 9008673).", "No moments survive from a start with parallel spins.", "The band gap is indirect, from Γ to M. The least direct gap lies at Γ."]}, "run_times": {"relaxation_and_ground_state": ["The learned potential PET-MAD, first guess at the structure, which DFT may not use (4 atoms): 14 s on 4 vCPUs (AMD EPYC).", "r²SCAN single point, 2 runs (4 atoms): 6 s (96 k-points, spin-polarised) and 6 s (392 k-points) on 4 vCPUs (AMD EPYC).", "r²SCAN relaxation (4 atoms, 96 k-points, 4 steps): 6 s on 4 vCPUs (AMD EPYC).", "r²SCAN single point with band energies, 2 runs (4 atoms, 96 k-points): 4 s (bands at 12 k-points) and 6 s (bands at 78 k-points) on 4 vCPUs (AMD EPYC).", "Together these used 2.8 vCPU-minutes."]}}